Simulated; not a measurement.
{"formula": "Sr3PN", "space_group": "Pm-3m", "property": "infrared spectrum", "method": {"name": "r²SCAN+rVV10, from the harmonic vibrations at Γ and the Born charges, with the response to a field in r²SCAN", "program": "dft", "known_error": "In our tests of r²SCAN on 200 measured infrared and Raman lines of 41 crystals, half of the frequencies were within 1.6% and nine in ten within 7%, soft ones worst, but no intensity was compared with a measurement."}, "notes": ["By symmetry, the optical modes are 3T1u, seen in infrared spectra alone; and T2u, seen in neither.", "Only a few kinds of bond are examined in naming a mode's motion, so it may also stretch others.", "The lines are at their harmonic, transverse frequencies. Stability away from Γ wasn't calculated. Intensities are areas, averaged over directions and for a mole of the formula as it's written. A relative one has the largest as 100, and is null where symmetry forbids the line. Only the main shares of the kinetic energy are given."], "caution": "The crystal's structure or ground state is in some doubt; see the notes after the results.", "values": {"infrared_active_lines": 3, "strongest_line_cm-1": 293, "its_intensity_km_per_mol": 3394, "total_intensity_km_per_mol": 5594, "highest_polar_longitudinal_frequency_cm-1": 408, "lines": [{"frequency_cm-1": 45, "symmetry": "T2u", "relative_intensity": null, "raman_active": false, "kinetic_energy": "Sr 100%"}, {"frequency_cm-1": 69, "symmetry": "T1u", "relative_intensity": 65, "raman_active": false, "kinetic_energy": "P 75%, Sr 22%"}, {"frequency_cm-1": 179, "symmetry": "T1u", "relative_intensity": 0, "raman_active": false, "kinetic_energy": "Sr 82%"}, {"frequency_cm-1": 293, "symmetry": "T1u", "relative_intensity": 100, "raman_active": false, "kinetic_energy": "N 88%", "motion": "stretches Sr–N"}]}, "structure": {"cell": {"a": 5.03}, "sites": [["Sr", "3c", 0, 0.5, 0.5], ["P", "1a", 0, 0, 0], ["N", "1b", 0.5, 0.5, 0.5]], "relaxed_in": "r²SCAN+rVV10", "starting_structure": "a calculated one from the Materials Project"}, "ground_state": {"method": "r²SCAN+rVV10", "program": "dft", "energy_above_hull_meV_per_atom": 61, "magnetic_order": "none"}, "notes_on_the_results": {"notes": ["The Born charges, as means over directions and each element's atoms, are 2.55 for Sr, −3.32 for P and −4.32 for N. A flat surface's strongest phonon polariton, at which the permittivity is −1, lies at 395 cm⁻¹.", "The remaining notes are on the crystal's structure and ground state.", "The crystal lies 61 meV per atom above another structure of this formula, one from our own calculations in space group Pnma.", "At its size, the gap in r²SCAN+rVV10 is typically 20 to 40% too narrow, by our tests, and can be under half the real one."]}, "run_times": {"this_property": ["r²SCAN+rVV10 finite-difference Γ-point phonons with their ground state, 2 runs (5 atoms): 30 s (500 k-points) and 52 s (1,372 k-points) on 16 vCPUs (Intel Xeon).", "r²SCAN DFPT permittivity and Born charges with their ground state (5 atoms, 500 k-points, further k-points of its own for the field's response): 21 s on 16 vCPUs (Intel Xeon).", "Together these used 27 vCPU-minutes."]}}